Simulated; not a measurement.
{"capacitor": "A film of monoclinic (P2₁/c) HfO₂ (001), 8 cation planes thick, at the polar bulk's lattice, between Ni(001) electrodes", "model": "It's a periodic stack at 0 K, which starts as one domain with abrupt, coherent interfaces, though the search may move their outermost anions. One slab of the electrode joins the film's top to the next image's bottom, which shorts the capacitor. The cell's area is 52.3 Å², each plane has 4 of the film's cations, and the electrodes are strained onto it. Below, the bulk is a crystal that is held at the film's lattice in the plane, and relaxed across it. Unless a change is named, the film starts stoichiometric, with each face ending in half of a plane of O, one for each outermost cation. Its twofold axis lies in the plane, along the polar bulk's long axis, and is listed first. Polarisation is counted from the cubic fluorite's, with every O kept between its two planes of cations.", "method": "Plane-wave PAW DFT in VASP 6.6.1 at 520 eV, with 4 irreducible k-points, Gaussian smearing of 0.15 eV and collinear spin. For each face the learned potential PET-MAD proposed structures, from a basin-hopping search of the registry and the outermost atoms' places, at one orientation of the electrode. Where it found several low ones, they were ranked by three DFT steps each, in a film of 6 cation planes whose middle was held as in the bulk. The whole stack's atoms and its third cell vector were then relaxed in r²SCAN+rVV10, with PET-MAD proposing the steps. Every other method is a single point on that structure. A barrier is the distance from the Fermi level to the film's band edge, extrapolated to its outermost cations along the straight line of the electrostatic potential at its middle's atoms, whose slope is the field. In a polar (001) fluorite that line is fitted with a tail from each face, which falls to 31% a plane, so its field is the one that the middle would have without the faces' distortions. r²SCAN+rVV10's edges are those of a crystal that repeats the film's middle, on a Γ-centred mesh and without spin–orbit coupling. Each other method's edges are those, moved by its difference from r²SCAN+rVV10 in the bulk. r²SCAN+rVV10, PBEsol, LDA and RPBE, whose gaps are too small, are each self-consistent in the whole stack. The values with HSE06's edges keep r²SCAN+rVV10's potential and Fermi level in the stack. The polarisation is the Berry phase of the crystal that repeats the middle, and the displacement field adds the electrons' response to the film's field, by PBEsol's optical permittivity. A layer's offset is null where it lacks a fifth or more of the bulk's anions. A contact is a pair within 1.2 times the sum of its covalent radii, and isn't a bond where anions lie between two metals.", "known_errors": "These ideal interfaces miss our marks against measured ones, which are rough, oxidised and full of defects. Our 52 barriers with HSE06's edges are a mean of 0.6 eV (28%) off, counting three that we couldn't calculate as wholly wrong, and their changes between electrodes 0.47 eV (94%), with 71% of signs right. In GaN the Fermi level always came out too near the valence band, by up to 1.2 eV. In our own tests, HSE06 in the whole stack differed from its edges alone by a mean of 0.15 eV, and by up to 0.7 (25%). An electrode twice as thick moved two stacks' barriers by up to 0.07 eV (3%), and Quantum ESPRESSO matched VASP's PBEsol barriers to a mean of 0.01 eV (under 1%). These energies have no measured values to be checked against. Faces of nearly the same energy can have very different barriers, and the search can miss a lower one. Between HfO₂, Hf₀.₅Zr₀.₅O₂ and ZrO₂ on one electrode, beyond the usual shift between those films, 30% of the barriers differed by over 0.25 eV (14% of their mean), and the worst by 2.5 eV, which can reverse the change on switching. So such a difference may come from the face that was found, and not from the film or electrode.", "numerical_checks": "The relaxation took 4 DFT points, and left a largest force of 0.029 eV/Å. A finer k-mesh moves PBEsol's barriers by up to 0.001 eV (0.0% of its gap), and the voltage across the film from 0.003 to 0.003 V.", "the_film's_bulk": {"lattice": "held at the film's in the plane", "atoms_in_its_cell": 12, "that_cell's_r²SCAN+rVV10_edges_A": [5.221, 5.012, 5.23], "angles_deg": [98.7, 90.0, 90.0], "gaps_eV": {"r²SCAN+rVV10": 4.65, "PBEsol": 4.08, "LDA": 4.0, "RPBE": 4.26, "TASK": 5.51, "HSE06": 5.78}, "the_polar_phase's_r²SCAN+rVV10_polarisation_across_the_film_uC_per_cm2": 54.8, "its_PBEsol_optical_permittivity": 5.0}, "the_electrodes": {"crystal": "fcc Ni", "face": "Ni(001)", "r²SCAN+rVV10_bulk_a_b_c_A": [3.469, 3.469, 3.469], "principal_strains_to_fit_the_film_percent": [0.4, -3.7], "atomic_planes": 6, "atoms_in_its_first_plane": {"Ni": 9}}, "against_the_polar_film": {"about": "Both capacitors have the same atoms and the polar bulk's lattice in the plane, and each has its own lowest interfaces.", "this_film": "It stays monoclinic.", "the_polar_film": "It stays polar, with 107% of the bulk's polarisation across its middle.", "energy_over_the_polar_capacitor_meV_per_formula_unit": {"r²SCAN+rVV10": -48.0, "PBEsol": -68.0, "LDA": -55.0, "RPBE": -120.0, "the_methods_agree_in_sign": "yes", "PBEsol_on_a_finer_k-mesh": -67.0}, "the_same_for_the_bulk_crystals_in_that_plane_meV_per_formula_unit": {"r²SCAN+rVV10": -40.0, "PBEsol": -53.0, "LDA": -45.0, "RPBE": -77.0}, "what_the_two_interfaces_and_the_field_add_to_that_difference_J_per_m2": {"r²SCAN+rVV10": -0.08, "PBEsol": -0.15, "LDA": -0.09, "RPBE": -0.43}}, "the_film": {"outcome": "It stays monoclinic.", "between_the_outermost_cation_planes_A": 18.19, "barriers_at_the_bottom_and_top_eV": {"HSE06's edges on r²SCAN+rVV10's line-up": {"for_electrons": [1.81, 1.82], "for_holes": [3.95, 3.94]}, "r²SCAN+rVV10": {"for_electrons": [1.42, 1.42], "for_holes": [3.22, 3.22]}, "PBEsol": {"for_electrons": [1.25, 1.25], "for_holes": [2.82, 2.81]}, "LDA": {"for_electrons": [1.19, 1.19], "for_holes": [2.79, 2.79]}, "RPBE": {"for_electrons": [1.34, 1.34], "for_holes": [2.9, 2.9]}, "PBEsol_on_a_finer_k-mesh": {"for_electrons": [1.25, 1.25], "for_holes": [2.82, 2.81]}}, "upward_field_in_the_film_MV_per_cm": {"r²SCAN+rVV10": 0.0, "PBEsol": 0.0, "LDA": 0.0, "RPBE": 0.0}, "r²SCAN+rVV10_in_the_middle": {"upward_polarisation_of_its_structure_at_no_field_uC_per_cm2": 0.0, "upward_displacement_field_uC_per_cm2": 0.0, "strain_across_the_film_percent": 0.3}, "r²SCAN+rVV10_cation_planes_from_the_bottom": {"height_A": [0.0, 2.6, 5.2, 7.8, 10.39, 12.98, 15.58, 18.19], "cations'_offset_above_their_layer's_anions_A": [null, 0.0, 0.0, 0.0, 0.0, 0.0, 0.0, null], "that_offset_in_the_bulk_A": [0.0, 0.0, 0.0, 0.0, 0.0, 0.0, 0.0, 0.0], "states_at_the_Fermi_level_per_eV_and_cation": [0.069, 0.0027, 0.00019, 1.2e-05, 1.2e-05, 0.00019, 0.0027, 0.069], "cations'_mean_Bader_charge_e": [2.49, 2.64, 2.65, 2.65, 2.65, 2.65, 2.64, 2.49]}, "r²SCAN+rVV10_interfaces": {"bottom": {"outermost_cations_to_the_electrode's_first_plane_A": 2.58, "that_plane's_buckling_A": 0.4, "outermost_non-metals'_heights_beyond_those_cations_A": {"O": [0.48, 0.51, 1.05, 1.12]}, "contacts_from_the_film_to_the_electrode": [{"pair": "O–Ni", "per_nm2": 11.5, "shortest_and_mean_A": [1.93, 1.97]}, {"pair": "Hf–Ni", "per_nm2": 28.7, "shortest_and_mean_A": [2.59, 3.16]}], "Bader_charge_of_the_electrode's_nearer_half_e_per_nm2": 0.57, "outermost_non-metals'_mean_Bader_charges_e": {"O": -1.25}, "mean_moment_in_the_electrode's_first_plane_muB": 0.69, "search": "PET-MAD relaxed 192 structures, and DFT tried 4. In J/m² over the chosen one they had 0.00, 0.12, 0.19, 0.23 in r²SCAN+rVV10, roughly, and 0.00, 0.17, 0.26, 0.31 on PET-MAD."}, "top": {"outermost_cations_to_the_electrode's_first_plane_A": 2.58, "that_plane's_buckling_A": 0.41, "outermost_non-metals'_heights_beyond_those_cations_A": {"O": [0.48, 0.5, 1.05, 1.12]}, "contacts_from_the_film_to_the_electrode": [{"pair": "O–Ni", "per_nm2": 11.5, "shortest_and_mean_A": [1.93, 1.97]}, {"pair": "Hf–Ni", "per_nm2": 28.7, "shortest_and_mean_A": [2.59, 3.16]}], "Bader_charge_of_the_electrode's_nearer_half_e_per_nm2": 0.57, "outermost_non-metals'_mean_Bader_charges_e": {"O": -1.25}, "mean_moment_in_the_electrode's_first_plane_muB": 0.69, "search": "PET-MAD relaxed 192 structures, and DFT tried 4. In J/m² over the chosen one they had 0.00, 0.03, 0.18, 0.21 in r²SCAN+rVV10, roughly, and 0.00, 0.12, 0.20, 0.25 on PET-MAD."}}, "r²SCAN+rVV10_structure": {"formula": "O64Hf32Ni54", "cell_A": [[5.221, 5.012, 0.0], [-5.221, 5.012, 0.0], [0.287, 1.741, 32.201]], "only_these_atoms_are_printed": "those from 0.7 Å inside the outermost cations' planes to 3.7 Å outside", "atoms_x_y_z_A": "Ni 0.75 9.06 -2.76; Ni 2.44 4.04 -2.70; Ni 4.21 5.65 -2.67; Ni 2.46 7.34 -2.65; Ni 0.65 5.66 -2.65; Ni 0.71 2.33 -2.54; Ni -2.66 5.65 -2.49; Ni -1.04 3.97 -2.42; Ni -1.00 7.48 -2.36; O 1.59 6.46 -1.12; O -3.73 6.37 -1.05; O -0.82 3.51 -0.51; O -0.75 8.15 -0.48; Hf -5.06 4.99 -0.23; Hf 0.24 5.21 -0.14; Hf -2.37 2.40 0.16; Hf -2.47 7.37 0.22; O 1.71 4.04 0.50; O -3.51 4.00 0.53; O 3.51 5.79 17.66; O -1.70 5.75 17.68; Hf 2.48 2.42 17.97; Hf 2.38 7.39 18.03; Hf -0.23 4.58 18.33; Hf -0.16 9.81 18.42; O 0.76 1.63 18.66; O 0.83 6.29 18.69; O -1.49 8.43 19.24; O -1.58 3.33 19.30; Ni 1.00 2.28 20.54; Ni 1.04 5.82 20.60; Ni 2.65 4.12 20.68; Ni -0.73 7.44 20.73; Ni -2.46 2.44 20.83; Ni -0.65 4.12 20.84; Ni -4.22 4.12 20.86; Ni -2.45 5.72 20.88; Ni 4.47 5.72 20.95"}}, "run_times": ["r²SCAN+rVV10 relaxation of the film's bulk crystal in VASP, 2 runs (12 atoms): 678 to 857 s each on 32 vCPUs (AMD EPYC).", "r²SCAN+rVV10, PBEsol, LDA, RPBE, TASK band edges of the film's bulk crystal in VASP, 2 runs (12 atoms): 100 to 106 s each on 32 vCPUs (AMD EPYC).", "HSE06 band edges of the film's bulk crystal in VASP, 2 runs (12 atoms): 1,671 to 2,133 s each on 32 vCPUs (AMD EPYC).", "r²SCAN+rVV10 Berry phases and PBEsol optical permittivity of the film's bulk crystal in VASP (12 atoms): 1,045 s on 32 vCPUs (AMD EPYC).", "r²SCAN+rVV10 relaxation of an electrode's bulk crystal in VASP (4 atoms): 412 s on 16 vCPUs (AMD EPYC).", "search for an interface's structure with the learned potential PET-MAD, 4 runs (102 atoms): 543 to 773 s each on 32 vCPUs (AMD EPYC, Intel Xeon).", "first relaxation of a capacitor with the learned potential PET-MAD, 16 runs (126 to 150 atoms): 16 to 30 s each on 8 vCPUs (AMD EPYC, Intel Xeon).", "r²SCAN+rVV10 relaxation of a capacitor in VASP, with steps from PET-MAD, 17 runs (126 to 150 atoms): 5,248 to 18,231 s each on 32 vCPUs (AMD EPYC, Intel Xeon).", "r²SCAN+rVV10 single point of a capacitor in VASP, with Bader charges by critic2, 2 runs (150 atoms): 5,688 to 6,128 s each on 32 vCPUs (AMD EPYC).", "PBEsol, LDA, RPBE single points of a capacitor in VASP, 2 runs (150 atoms): 4,779 to 7,283 s each on 32 vCPUs (AMD EPYC, Intel Xeon).", "PBEsol single point of a capacitor in VASP, 2 runs (150 atoms): 5,739 to 6,665 s each on 32 vCPUs (AMD EPYC, Intel Xeon).", "single points of a capacitor in VASP, with no result, 2 runs: 5,361 to 6,143 s each on 32 vCPUs (AMD EPYC, Intel Xeon).", "r²SCAN+rVV10 band edges and Berry phase of a crystal that repeats the film's middle in VASP, 2 runs (12 atoms): 86 to 105 s each on 32 vCPUs (AMD EPYC, Intel Xeon)."]}